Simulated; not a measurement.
{"formula": "K3FeO2", "space_group": "P4_12_12", "property": "effective masses", "method": {"name": "r²SCAN without spin–orbit coupling or phonons, as the bare bands' conductivity masses, averaged over each edge's carriers at 300 K", "program": "The DFT code and BoltzTraP2 26.3.1", "known_error": "We have no test on magnets or on bands as narrow as its holes', whose masses depend strongly on the functional, and whose real carriers often hop as small polarons."}, "notes": ["A carrier's mass is the harmonic mean over directions.", "The distance to the next band is the least at one k-point, among the states within 0.1 eV of the edge.", "The moments are held in their order, which a real crystal may have lost at 300 K. Another order, even of nearly the same energy, can halve or double a heavy mass.", "Values are capped at 50 mₑ. A heavier mass is only rough, and the interpolation's noise can make it far too light.", "Coordinates of k are in the reciprocal axes of the conventional cell.", "The remaining notes are on the crystal's structure and ground state.", "A real form can lie above another if it is made at high pressure or temperature. DFT can also misrank two forms, as r²SCAN puts rutile above anatase, and hcp Co above bcc.", "r²SCAN can choose the wrong magnetic order, or give one to a crystal that really has none.", "r²SCAN puts the magnetic metals Cr, Fe and Co too low in energy beside many of their compounds, so this crystal's energy above the hull may be too high."], "caution": "The crystal's structure or ground state is in some doubt; see the notes after the results.", "structure": {"cell": {"a": 6.087, "c": 14.367}, "sites": [["K", "4a", 0.0112, 0.0112, 0], ["K", "8b", 0.0041, 0.4962, 0.625], ["Fe", "4a", 0.5002, 0.5002, 0], ["O", "8b", 0.2053, 0.2064, 0.2477]], "relaxed_in": "r²SCAN", "starting_structure": "a measured one from the Crystallography Open Database"}, "values": {"electron_mass_mₑ": 1.7, "electron_masses_by_direction_mₑ": {"in the ab plane": 1.2, "along c": 6.9}, "electron_density_of_states_mass_mₑ": 5.1, "effective_density_of_conduction_states_at_300_K_per_cm3": 2.9e+20, "conduction_bottom_at": "near k = (0.25, 0.24, 0.01)", "distance_to_the_next_conduction_band_of_its_spin_eV": 0.0, "hole_mass_mₑ": 15, "hole_masses_by_direction_mₑ": {"in the ab plane": "over 50", "along c": 5.9}, "hole_density_of_states_mass_mₑ": 17, "effective_density_of_valence_states_at_300_K_per_cm3": 1.7e+21, "valence_top_at": "M", "distance_to_the_next_valence_band_of_its_spin_eV": 0.0}, "ground_state": {"method": "r²SCAN", "program": "dft", "energy_above_hull_meV_per_atom": 36, "magnetic_order": "antiferromagnetic"}, "notes_on_the_results": {"notes": ["The conduction band comes within 0.02 eV of its bottom at a point near k = (0.25, 0.25, 0) too.", "The valence band comes within 0.02 eV of its top at a point near k = (0.25, 0.25, 0) too.", "Holes, whose edge lies at M: 80 mₑ in the ab plane and 5.87 along c, with a harmonic mean of 15.4. Their band comes within 0.02 eV of that edge at a point near k = (0.25, 0.25, 0), where the gap counts as direct. Their density-of-states mass, with all bands and valleys, is 16.9 mₑ. At the edge's own wavevector, the next band of its spin lies 0.07 eV lower. Among the states within 0.1 eV of the edge, that vertical distance falls to zero.", "The remaining notes are on the crystal's structure and ground state.", "Another structure of this formula, one built by analogy with a form of K₃CoO₂, in space group Pnma, lies 11 meV per atom below the crystal.", "Without a U, the gap in r²SCAN of a compound with moments on an open d shell can be several times too narrow."]}, "run_times": {"this_property": ["r²SCAN single point with band energies, 7 runs (24 atoms, 72 k-points, spin-polarised): from 33 s (bands at 2 k-points) to 4.0 min (bands at 320 k-points) on 16 vCPUs (AMD EPYC), summing to 15 min.", "BoltzTraP2, band interpolation and Boltzmann transport (24 atoms, 18 bands, 498 irreducible k-points): 14 s on 4 vCPUs (AMD EPYC).", "Together these used 4.1 vCPU-hours."]}}